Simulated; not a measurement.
{"formula": "K2CaCuCl5", "space_group": "Cmc2_1", "property": "orbital make-up of the electronic states", "method": {"name": "r²SCAN+rVV10, with Löwdin's projections of the states", "program": "our DFT code", "known_error": "In our tests on 61 crystals, our DFT code and VASP agreed within 0.05 eV on a centre and 1 point on a share nine times in ten, but another choice of orbitals often changes a share by 10 to 60% of itself, and typically moves a centre by 0.1 eV, or by 0.3 for an early metal's d and 0.7 for a metal's p."}, "notes": ["Our DFT code projects the states on free atoms' orbitals, made orthogonal by Löwdin's method, and our own script averages over energy, so counts and shares are approximate.", "A shell's centre is the mean energy of the middle 80% of its filled states, over all its element's atoms, and its marks are the means around their 10% and 90% points. Its count includes its share of the bonds, so a formally empty shell has one too.", "Energies are from the valence-band top, and states are counted down to −12 eV, or −17 for K 3p and Cl 3p. A shell may have gaps between its marks, so its centre is a mean and needn't be a level. Weight in a distant band can pull a mark far out, and the centre too.", "The shares of the highest filled and the lowest empty state are means over any states that are degenerate with them. Those within 0.3 eV can differ, since a flatter band nearby can outweigh that state.", "The empty d shell of Ca is projected on for the shares, and not for the counts.", "The d shell of Ca is wide enough to take in part of the neighbours' states, so its weight in the filled states can be too high.", "The remaining notes are on the crystal's structure and ground state.", "r²SCAN binds monovalent Cu in halides too weakly against divalent Cu and the metal, by 0.3 to 0.5 eV for each Cu atom in our tests against measurement. So it makes the real CuCl, CuBr and CuI unstable, and halides with less Cu too stable.", "r²SCAN+rVV10 puts Cu's and Ag's filled d levels too high, so such a compound's gap is typically 1 to 2 eV too narrow, and can close."], "caution": "Some of these results are doubtful; see the notes after them.", "structure": {"cell": {"a": 4.026, "b": 17.697, "c": 12.688}, "sites": [["K", "4a", 0, 0.1127, 0], ["K", "4a", 0, 0.1266, 0.3657], ["Ca", "4a", 0, 0.1996, 0.6744], ["Cu", "4a", 0, 0.4671, 0.2437], ["Cl", "4a", 0, 0.0438, 0.6599], ["Cl", "4a", 0, 0.2958, 0.0291], ["Cl", "4a", 0, 0.3077, 0.3208], ["Cl", "4a", 0, 0.3513, 0.6811], ["Cl", "4a", 0, 0.5023, 0.4129]], "relaxed_in": "r²SCAN+rVV10", "starting_structure": "a calculated one from the Alexandria database"}, "values": {"filled_shells": {"K 3p": {"electrons_per_atom": 6.0, "centre_eV": -13.56, "lower_mark_eV": -13.7, "upper_mark_eV": -13.5}, "Cu 3d": {"electrons_per_atom": 9.8, "centre_eV": -0.8, "lower_mark_eV": -2.6, "upper_mark_eV": -0.2}, "Cl 3p": {"electrons_per_atom": 5.7, "centre_eV": -3.88, "lower_mark_eV": -5.0, "upper_mark_eV": -2.9}}, "shares_within_0.3_eV_of_the_valence_band_top_percent": {"Cu 3d": 78, "Cl 3p": 19, "the rest": 2}, "shares_within_0.3_eV_of_the_conduction_band_bottom_percent": {"Cl 3p": 8, "Cu 3d": 2, "Ca 3d": 1, "the rest": 90}, "shares_of_the_highest_filled_state_percent": {"Cu 3d": 77, "Cl 3p": 22, "the rest": 1}, "shares_of_the_lowest_empty_state_percent": {"Cl 3p": 5, "Cu 3d": 2, "the rest": 93}}, "ground_state": {"method": "r²SCAN+rVV10", "program": "our DFT code", "energy_above_hull_meV_per_atom": 11, "magnetic_order": "none"}, "notes_on_the_results": {"notes": ["The highest energy at which K 3p holds most of the states is −13.36 eV, and the next band begins 7.25 eV above that.", "The rest of the states lies in shells that aren't named, such as most elements' outer s, or in no orbital, as between the atoms. At the conduction-band bottom it is so large that the named shells are a poor description. Most metals' empty p shells aren't projected on, so their neighbours' counts and shares take in part of that weight."]}, "run_times": {"this_property": ["Our DFT code, r²SCAN+rVV10 single point with density of states, 2 runs (18 atoms, 147 k-points, 980-point k-mesh for the density of states): 62 s to 3.2 min each on 16 vCPUs.", "Of these, the runs added for the analysis of the shells (methods run: r²SCAN+rVV10) used 51 vCPU-minutes.", "Of these, the runs added for the analysis of the band edges (methods run: r²SCAN+rVV10) used 17 vCPU-minutes.", "A calculation may also rest on runs that weren't added for it."]}}